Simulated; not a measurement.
{"formula": "AgAuCl4", "space_group": "C2/c", "property": "point defect", "of": {"defect": "O on Cl's site", "site": ["Cl", "8f", 0.1206, 0.016, 0.4087]}, "method": {"name": "r²SCAN+rVV10 supercell at one k-point, searched from several starting structures in PBEsol, corrected for its size, and set against HSE06's band edges", "program": "VASP 6.6.1, with our DFT code for the band edges and the permittivity, our DFT code for the search for higher spins, and pydefect 0.10.1 for the correction", "known_error": "Twenty-four acceptors' levels were 0.26 eV from measured ones on average, and mostly too deep; formation energies were 0.5 eV off for Schottky and Frenkel pairs, nearly all in halides, and a like calculation of neutral oxygen vacancies was 0.8 eV off."}, "notes": ["The remaining notes are on the crystal's structure and ground state.", "r²SCAN+rVV10 puts Cu's and Ag's filled d levels too high, so such a compound's gap is typically 1 to 2 eV too narrow, and can close."], "caution": "Some of these results are doubtful; see the notes after them.", "values": {"host_band_gap_eV": 1.77, "stable_charges": null, "transition_levels": [{"charges": "+1/0", "above_valence_band_eV": null, "below_conduction_band_eV": null}, {"charges": "0/-1", "above_valence_band_eV": 1.57, "below_conduction_band_eV": 0.2}], "formation_energy_with_fermi_level_at_valence_band_top_eV": {"+1": null, "0": 1.86, "-1": 3.43}, "formation_energy_with_fermi_level_in_mid_gap_eV": 1.86, "growth_for_these_energies": {"chemical_potentials_from_elements_at_0_K_eV": {"O": -1.1, "Cl": -0.7}, "in_equilibrium_with": ["elemental Au", "O₂ gas at 1000 K and 1 bar", "solid AgCl from the Materials Project"]}, "unpaired_electrons": {"+1": null, "0": 1, "-1": 0}, "capture_of_a_carrier": {"charge_before": -1, "captures": "hole", "zero_phonon_line_eV": 1.57, "relaxation_energy_eV": 0.19, "mean_phonon_energy_meV": 23, "huang_rhys_factor": null, "classical_barrier_to_nonradiative_capture_eV": null, "emission_peak_if_radiative_eV": 1.38, "emission_width_at_300_K_eV": 0.24}}, "structure": {"cell": {"a": 12.405, "b": 4.024, "c": 13.041, "beta": 117.84}, "sites": [["Ag", "4e", 0, 0.4836, 0.25], ["Au", "4a", 0, 0, 0], ["Cl", "8f", 0.1206, 0.016, 0.4087], ["Cl", "8f", 0.1404, 0.3197, 0.6502]], "relaxed_in": "r²SCAN+rVV10", "starting_structure": "a measured one from the Crystallography Open Database"}, "ground_state": {"method": "r²SCAN+rVV10", "program": "our DFT code", "energy_above_hull_meV_per_atom": 0, "magnetic_order": "none"}, "notes_on_the_results": {"notes": ["Charges from +1 to −1 were calculated, in a supercell of 60 atoms whose images lie 11.8 Å apart. There, at one mean-value k-point, away from Γ, VASP relaxed ten defect structures with PBEsol, and then, with r²SCAN+rVV10, the best at each charge that the defect held. A relaxation stops, often at its first step in the second functional, once it is predicted to gain under 4 meV more in the first or 8 meV in the second, and that gain is counted. One that runs out of steps may have up to 50 meV left. The size correction (after Kumagai and Oba) uses a static permittivity of 5.8 to 8.4 by axis. Of two sites it is on the one that is lowest at a charge of −1, by 0.23 eV in PBEsol. Its other charges were started only there, and on another site its levels may differ.", "Aligned by the mean electrostatic potential, HSE06's valence-band top lies 0.74 eV below r²SCAN+rVV10's, and its conduction-band bottom 0.36 eV above r²SCAN+rVV10's, whose gap is 0.67 eV with the supercell's settings. These values leave out spin–orbit coupling, which widens the ground state's gap by 0.03 eV. Unless it is said below, a deep level stays put while those edges move, so its depth changes by that edge's shift.", "At a charge of −1, it has 1 Au at 1.97 Å and 2 Ag at 2.18 to 2.21 Å, where Cl had 1 Au at 2.31 Å and 2 Ag at 2.68 to 2.87 Å, and lies 0.5 Å off the site. At a charge of 0, with one unpaired electron and 79% of the atoms' spin on one O and two Ag, it has 1 Au at 1.98 Å and 2 Ag at 2.18 Å, where Cl had 1 Au at 2.31 Å and 2 Ag at 2.68 to 2.87 Å, and lies 0.8 Å off the site. At a charge of +1, with two unpaired electrons and 61% of the atoms' spin on one O and two Ag, it has 1 Au at 1.99 Å and 2 Ag at 2.20 Å, where Cl had 1 Au at 2.31 Å and 2 Ag at 2.68 to 2.87 Å, and lies 0.7 Å off the site.", "By these energies the crystal can't form from Cl₂ at 1000 K and 1 bar (−1.20 eV for Cl), so the growth that needs the least of that gas is taken, whether or not it is the best.", "Where a closed shell's last filled and first empty orbitals lay close in energy and were at least partly localised, our DFT code relaxed it in r²SCAN+rVV10 both without spin and as a triplet. For the charge of +1, where they lay 0.13 eV apart, the triplet was then relaxed in VASP too, and there it lies 0.07 eV lower than the closed shell, and so takes its place. So the spin at +1 is unsure in r²SCAN+rVV10. For the charge of −1, where they lay 0.22 eV apart, the triplet puts an electron into the conduction band, and so isn't counted as a state of the defect; its total energy is 0.33 eV higher than the closed shell's. No state with opposed spins and no net moment was sought.", "At a charge of −1 the defect can capture a hole from the valence-band top, which frees 1.57 eV. The atoms then move, by 6.2 amu^½ Å in mass-weighted distance, and give 0.19 eV to phonons, so the emission peaks at 1.38 eV. Of that relaxation, 0.09 eV is the correction for the cell's size, mostly for the ions' polarisation beyond it. The motion and its forces are only those within the cell. By the forces that set off that motion, the phonons' mean energy is 23 meV. That makes the band 0.15 eV wide at half its height in the cold, and 0.24 eV at 300 K. The classical barrier to capture and the Huang–Rhys factor are too sensitive to the small forces that were left on the initial structure to be given. Any error in HSE06's gap passes into these energies. Stiff modes rule the phonons' mean energy, and far softer ones the atoms' motion, so a Huang–Rhys factor made from that energy couldn't be trusted. In our tests in GaN, this method's emission peaks were 0.15 to 0.9 eV too low.", "Not every starting structure settled in the search for a distortion that traps a hole at a charge of −1, so a lower state at a charge of 0 may have been missed.", "This method gives each carrier all of its band edge's move from r²SCAN to HSE06, or none of it, though a carrier may really take a part. Carriers that several atoms near the defect share are given none, which may leave the calculated state too low at a charge of +1 and 0. So the energy at a charge of +1 turns on that, and isn't settled. That leaves the list of stable charges and the level (+1/0) unsettled.", "These further numbers aren't settled. At a charge of 0 the search for a trapped hole found one that is bound by 1.18 eV, but its level reached the gap's other edge, where this method can't follow it. The distortion that traps the hole costs 0.09 eV, so that its light would peak at 0.50 eV.", "These numbers aren't settled, and are only for information. The charges that came out stable are +1, 0 and −1. With the Fermi level at the valence-band top, the formation energy came out at 1.40 eV at a charge of +1. Counted from the valence-band top, the runs put the level (+1/0) at 0.46 eV.", "The level (0/−1) lies inside r²SCAN's own conduction band, and would leave the gap if it moved with that edge to HSE06's. Each charge's spin was chosen at a k-point that splits degenerate levels, and in PBEsol unless another came close there or a triplet was run as above, so a higher one may be the true one. Only the nearest neighbours are listed, so longer bonds may be left out."]}, "run_times": {"this_property": ["Our DFT code, r²SCAN single point, 2 runs (12 atoms): 18 s (36 k-points) and 40 s (162 k-points) on 4 vCPUs (AMD EPYC).", "Our DFT code, r²SCAN single point with band energies (12 atoms, 108 k-points, bands at 146 k-points): 13 s on 16 vCPUs (AMD EPYC).", "Our DFT code, r²SCAN single point with band energies (12 atoms, 108 k-points, bands at 5 k-points): 27 s on 4 vCPUs (AMD EPYC).", "Our DFT code, HSE06 single point with band energies (12 atoms, 64 k-points, bands at 1 k-point): 3.6 min on 16 vCPUs (Intel Xeon).", "Our DFT code, r²SCAN single point with band energies (12 atoms, 100 k-points, bands at 4 k-points): 12 s on 4 vCPUs (Intel Xeon).", "Our DFT code, r²SCAN DFPT Γ-point phonons, permittivity and Born charges with their ground state (12 atoms, 162 k-points, further k-points of its own for the field's response): 90 s on 16 vCPUs (Intel Xeon).", "pydefect, finite-size charge corrections, 19 runs: 1 to 4 s each on 4 vCPUs (AMD EPYC), summing to 46 s.", "Our DFT code, r²SCAN+rVV10 relaxation of a supercell's atoms, to compare its spins, 4 runs (60 atoms, 1 k-point): from 2.3 min (3 steps) to 12 min (spin-polarised, 5 steps) on 4 vCPUs (Intel Xeon), summing to 29 min.", "Its runs, timed or not, include those on the perfect crystal, and any on an element, but not those behind its hull of competing phases."]}}